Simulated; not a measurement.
{"formula": "C8H4F4N2O", "space_group": "P-1", "property": "relaxed structure and formation energy", "method": {"name": "r²SCAN+rVV10", "program": "dft", "known_error": "On molecular and organic crystals with hydrogen in our tests, none with a Hubbard U, it put 14 formation energies 0.1 eV per atom below their measured enthalpies, and made volumes 5% too small, on average. Its competing phases and elements may have used any of our builds. Put on one zero, their energies agreed within 0.13 meV per atom in nine of ten, but about one magnetic run in fifty ended in another state."}, "notes": ["The hull is built from a list of measured and predicted phases of these elements, in the same method. Most of those were relaxed by a learned potential and then loosely by DFT, which in a few left the potential's cell as it was.", "The formation energy leaves out zero-point energy, which matters with so much hydrogen, and in our tests those of compounds rich in N–H bonds lay 0.06 to 0.19 eV per atom below their measured enthalpies.", "The cohesive energy is relative to free atoms, and not to free molecules.", "An organic compound can lie far above the hull and still keep, since its bonds change only over high barriers.", "The groups are judged by their atoms' distances, and leave out bonds to metals.", "A label such as C1 counts that element's sites, in the structure's order.", "The formation energy is relative to graphite, H₂ molecules, O₂ molecules, N₂ molecules and F₂ molecules.", "Our list of phases has no other structure of this formula, so none was compared.", "In a crystal of molecules, the gap in r²SCAN+rVV10 was typically 35 to 45% narrower than by G₀W₀ in our tests."], "caution": "Some of these results are doubtful; see the notes after them.", "structure": {"cell": {"a": 4.414, "b": 8.324, "c": 11.36, "alpha": 109.97, "beta": 97.22, "gamma": 99.6}, "sites": [["C", "2i", 0.0452, 0.3068, 0.3631], ["C", "2i", 0.073, 0.0015, 0.6695], ["C", "2i", 0.1155, 0.1664, 0.3927], ["C", "2i", 0.2136, 0.7181, 0.7294], ["C", "2i", 0.2298, 0.8758, 0.0858], ["C", "2i", 0.3337, 0.0261, 0.7609], ["C", "2i", 0.4097, 0.6514, 0.16], ["C", "2i", 0.4014, 0.8842, 0.7912], ["H", "2i", 0.1901, 0.5706, 0.0971], ["H", "2i", 0.2164, 0.124, 0.0732], ["H", "2i", 0.4102, 0.6507, 0.2558], ["H", "2i", 0.3959, 0.4007, 0.8765], ["O", "2i", 0.0031, 0.2235, 0.9938], ["N", "2i", 0.3319, 0.0526, 0.1153], ["N", "2i", 0.4358, 0.8283, 0.1626], ["F", "2i", -0.0075, 0.1347, 0.6418], ["F", "2i", 0.2296, 0.4666, 0.4223], ["F", "2i", 0.2771, 0.582, 0.7568], ["F", "2i", 0.3714, 0.1925, 0.4793]], "relaxed_in": "r²SCAN+rVV10", "before_relaxation": {"source": "a measured one from the Crystallography Open Database", "space_group": "P-1", "cell": {"a": 5.009, "b": 8.499, "c": 10.854, "alpha": 103.87, "beta": 101.08, "gamma": 104.49}, "sites": [["C", "2i", 0.0364, 0.2976, 0.3541], ["C", "2i", 0.0814, 0.0033, 0.6797], ["C", "2i", 0.1027, 0.1606, 0.3814], ["C", "2i", 0.215, 0.7249, 0.7335], ["C", "2i", 0.2289, 0.8792, 0.0849], ["C", "2i", 0.3352, 0.0276, 0.7669], ["C", "2i", 0.3994, 0.6554, 0.1548], ["C", "2i", 0.4012, 0.8869, 0.7947], ["H", "2i", 0.2204, 0.5829, 0.0938], ["H", "2i", 0.2224, 0.1087, 0.082], ["H", "2i", 0.4013, 0.6455, 0.2412], ["H", "2i", 0.4466, 0.3783, 0.8723], ["O", "2i", 0.0013, 0.2149, 0.9901], ["N", "2i", 0.3353, 0.0536, 0.1141], ["N", "2i", 0.4342, 0.831, 0.1574], ["F", "2i", 0.0071, 0.1371, 0.6537], ["F", "2i", 0.2203, 0.4552, 0.4152], ["F", "2i", 0.2767, 0.59, 0.761], ["F", "2i", 0.3525, 0.1822, 0.4673]]}}, "values": {"formation_energy_eV_per_atom": -0.561, "energy_above_hull_meV_per_atom": 274, "cohesive_energy_eV_per_atom": 5.14, "band_gap_eV": 3.65, "gap_is_direct": false, "least_direct_gap_eV": 3.94, "density_g_per_cm3": 1.93, "volume_Å3_per_atom": 9.98, "magnetic_order": "none", "covalent_groups_of_non_metals_per_formula_unit": {"C8H4F4N2O": 1}, "dimensions_of_bonding": 0, "is_polar": false, "nearest_neighbours_Å": {"H–N": 1.04, "C–H": 1.09, "C–O": 1.24, "C–F": 1.33, "C–N": 1.37}, "neighbours": {"C1, C2, C3 and C4": "1 F at 1.33 to 1.34 Å and 2 C at 1.38 to 1.39 Å", "C5": "1 O at 1.24 Å and 2 N at 1.37 and 1.38 Å", "C6 and C8": "1 N at 1.37 to 1.38 Å and 2 C at 1.38 to 1.40 Å", "C7": "3 H at 1.09 Å and 1 N at 1.45 Å", "H1, H3 and H4": "1 C at 1.09 Å", "H2": "1 N at 1.04 Å, facing 1 O at 1.72 Å (N–H···O 175°)", "O": "1 C at 1.24 Å", "N1": "1 H at 1.04 Å and 2 C at 1.37 Å (C–N–C 109°)", "N2": "3 C (2 at 1.38 and 1 at 1.45 Å)", "F1, F2, F3 and F4": "1 C at 1.33 to 1.34 Å"}, "lowest_mixture_of_other_formulas": [{"formula": "C", "share_of_atoms": 0.372}, {"formula": "NH4(HF)3F", "space_group": "R3c", "share_of_atoms": 0.361, "formation_energy_eV_per_atom": -1.365, "structure_is_from": "the Materials Project"}, {"formula": "CF4", "space_group": "C2/c", "share_of_atoms": 0.113, "formation_energy_eV_per_atom": -2.036, "structure_is_from": "the Materials Project"}, {"formula": "CO2", "space_group": "Pa-3", "share_of_atoms": 0.079, "formation_energy_eV_per_atom": -1.384, "structure_is_from": "the Materials Project"}, {"formula": "N2", "space_group": "P4_2/mnm", "share_of_atoms": 0.075, "formation_energy_eV_per_atom": -0.047, "structure_is_from": "the Materials Project"}], "energy_above_that_mixture_meV_per_atom": 274}, "measured": ["Measured at an unlisted temperature: a = 5.009 Å, b = 8.499 Å, c = 10.854 Å, α = 103.87°, β = 101.08° and γ = 104.49° (Crystal Growth & Design, 2014; COD 4511249). The relaxed volume is 9.4% smaller. In the measured cell, the relaxed fractional coordinates put every atom but H within 0.14 Å of its measured place, and every H within 0.36 Å. A measured place of H is often rough, above all where it was found with X-rays, which hardly see H and put it too near the atom that it is bonded to.", "Measured: volume 11.01 Å³/atom (296 K, diffraction)."], "notes_on_the_results": {"notes": ["DFT reaches this structure both by itself and after a learned potential has taken the relaxation's first steps. No distortion of lower symmetry was looked for, except any that an order of spins or orbitals brings, so the crystal may be unstable against one.", "Its volume ends 9% smaller and its cell's a ends 12% shorter than in the measured structure from which it began. The calculation leaves out thermal and zero-point expansion.", "The strongest bonds, judged by their lengths, form separate C₈H₄ON₂F₄ groups, and the shortest contact between those is H–O at 1.72 Å. Between atoms other than H it is F–F at 2.64 Å.", "No moments survive from a start with parallel spins.", "The band gap is indirect, from a point near k = (0.45, 0.36, −0.62) to Γ. The least direct gap lies at Γ. Here k is in the reciprocal axes of the conventional cell."]}, "run_times": {"relaxation_and_ground_state": ["The learned potential PET-MAD, first guess at the structure, which DFT may not use (38 atoms): 18 s on 4 vCPUs (Intel Xeon).", "r²SCAN+rVV10 single point, 2 runs (38 atoms, 24 k-points, spin-polarised): 9 to 12 s each on 16 vCPUs (AMD EPYC).", "r²SCAN+rVV10 relaxation, 5 runs (38 atoms): from 6 s (24 k-points, 2 steps) to 27 s (24 k-points, 16 steps) on 16 vCPUs (AMD EPYC), summing to 81 s.", "r²SCAN+rVV10 single point with band energies, 2 runs (38 atoms, 30 k-points): 10 s (bands at 30 k-points) and 18 s (bands at 140 k-points) on 16 vCPUs (AMD EPYC).", "Together these used 36 vCPU-minutes."]}}